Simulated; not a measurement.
{"reaction": "Ir(Me-amd)(CO)2 + H2 → IrH(CO)2 + HMe-amd", "what": "Exchange of Me-amd in dicarbonyl(N,N'-dimethylacetamidinato)iridium with H2, in the gas", "ligands": {"Me-amd": "N,N'-dimethylacetamidinato", "CO": "carbonyl"}, "about": "Each species is calculated as one uncharged molecule in vacuum, in its lowest form found, whatever its form in a real solid, liquid or vapour. Molecules are chosen to fill series, and some have never been made.", "series": ["Exchange of X in Ir(CO)2X with H2, in the gas"], "method": {"program": "The DFT code, in Gaussian basis sets, with all electrons and scalar relativity (X2C).", "structures": "Shapes, conformers and spins were searched with the learned potential OrbMol-v2. The lowest few of each spin were then relaxed in PBE0-D3(BJ), which also gave the harmonic vibrations. That used x2c-TZVPPall on C and H, and the energies' basis on other atoms.", "energies": "Single points on those structures, each with a search for lower electronic states, in x2c-TZVPPall (quadruple zeta from K on) with added diffuse functions, and with no counterpoise correction. Open shells are unrestricted, and so is a singlet where that lowers it. Each species has the spin that is lowest in ωB97M-V, which is the main method. ωB97M(2) is a double hybrid. Its second-order term can fail badly for a partly filled d shell, above all in the first row.", "CCSD(T)": "On restricted Hartree–Fock orbitals, in x2c-TZVPPall, plus MP2's change on going to x2c-QZVPPall with added diffuse functions. Hf to Hg instead have cc-pwCVTZ-PP and cc-pwCVQZ-PP, with core potentials. The valence is correlated, with any shells just under it, and the rest is frozen. It isn't extrapolated to a complete basis.", "thermal_terms": "An ideal gas at 1 bar, of rigid rotors with PBE0-D3(BJ)'s unscaled harmonic vibrations. The entropy of modes under about 100 cm⁻¹ is damped by Grimme's formula. Only one conformer counts, so entropies and free energies of floppy molecules are rough. All the methods share these terms, and the spin–orbit shift.", "charges_and_bond_orders": "Intrinsic charges and spin populations come from the DFT code's own form of intrinsic atomic orbitals, and bond orders are Wiberg–Mayer indices in similar orbitals.", "spin_orbit_coupling": "Its shift is that of self-consistent two-component PBE0, in a triple-zeta basis with spin–orbit core potentials on heavy atoms. A light degenerate radical has its first-order lowering instead, and a free F, Cl or Br atom has its hydride's shift plus that lowering (an atom's from the DFT code's built-in PBE atom)."}, "check_against_measurements": "This reaction counts as unchecked, as the check had too few cases like it. On 30 measured exchange enthalpies (nearly all the mean, per ligand, of replacing all of a centre's halides, methyls or hydrides with HF or water), ωB97M-V is off by a mean of 5 kJ/mol (11%), and passes the marks that were set beforehand.", "check_of_the_search": "Of 139 random reactions that were searched again, with 2.5 times the effort and other random starts, 0 of 263 species and 2 of 32 saddles came out over 4 kJ/mol lower. The largest fall in a barrier was 41 kJ/mol (13%). The reaction enthalpies moved by a mean of 0.1 kJ/mol (0.04%). That leaves out 1 whose repeat hadn't ended.", "products_less_reactants": {"enthalpy_at_298_K_kJ_per_mol": {"ωB97M-V": 165.4, "PBE0-D3(BJ)": 167.6, "r²SCAN-D4": 173.2, "ωB97M(2)": 188.9, "CCSD(T)": 179.3}, "agreement": "The 5 values agree on its sign. They span 23 kJ/mol, or 14% of ωB97M-V's.", "its_parts_kJ_per_mol": {"ωB97M-V electronic energy": 154.6, "spin–orbit shift": -1.2, "PBE0-D3(BJ) zero-point energy": 18.3, "heating to 298 K": -6.3}, "PBE0-D3(BJ)_entropy_at_298_K_J_per_mol_K": 69, "ωB97M-V_Gibbs_energy_at_1_bar_kJ_per_mol": {"298 K": 145, "500 K": 128, "700 K": 111}, "D3(BJ)_dispersion's_part_of_PBE0's_value_kJ_per_mol": 13.8}, "barrier": {"path": "One step, in the reactant's spin, in which one molecule of the co-reactant binds to the centre, and passes a hydrogen to the leaving ligand's donor atom. No other mechanism was searched, and one may be faster. Oxidative addition followed by reductive elimination, a common path on a centre with d electrons to spare, wasn't searched.", "no_result": "In 48 tries the learned potential OrbMol-v2 found no saddle point that joins these reactants and products. That doesn't show that there is none."}, "species": [{"species": "Ir(Me-amd)(CO)2", "name": "dicarbonyl(N,N'-dimethylacetamidinato)iridium", "formula": "C6H9IrN2O2", "spin": "singlet", "spins_tried": ["singlet", "triplet"], "starts_relaxed": {"by the learned potential": 30, "by DFT, until clearly higher": 2}, "in_PBE0-D3(BJ)": {"bonds_to_the_centre": [{"ligand": "Me-amd", "count": 1, "binds": "by 2 of its 2 possible donor atoms", "distances_Å": {"Ir–N": [2.069, 2.071]}, "sum_of_those_bonds'_orders": 0.8, "ligand's_intrinsic_charge_e": -0.31}, {"ligand": "CO", "count": 2, "distances_Å": {"Ir–C": 1.841}, "bond_order": 1.14, "relaxed_force_constant_N_per_m": 433, "ligand's_intrinsic_charge_e": -0.09}], "angles_degrees": {"C–Ir–C": [90], "C–Ir–N": [103, 104, 166], "N–Ir–N": [63]}, "centre's_charge_e": {"intrinsic": 0.49, "Bader": 0.75}, "dipole_moment_D": 5.13, "highest_filled_level_eV": -5.95, "orbital_gap_eV": 4.58, "zero_point_energy_kJ_per_mol": 392.1, "entropy_at_298_K_J_per_mol_K": 492, "strongest_harmonic_infrared_bands_[cm⁻¹,km/mol]": [[1591, 157], [1606, 146], [2081, 1103], [2149, 797], [3013, 176]], "atoms_Å": "Ir 0.000 0.000 0.000; C 0.270 -2.196 -2.413; N -0.086 -1.752 -1.101; C -0.343 -2.507 -0.045; C -0.393 -3.994 -0.016; N -0.540 -1.725 1.006; C -0.708 -2.168 2.357; H -0.103 -3.201 -2.626; H -0.160 -1.523 -3.156; H 1.356 -2.200 -2.562; H -1.268 -4.334 0.539; H -0.431 -4.414 -1.018; H 0.493 -4.387 0.488; H -1.137 -3.172 2.407; H -1.383 -1.493 2.884; H 0.241 -2.180 2.906; C 0.518 1.260 -1.238; O 0.848 2.017 -2.031; C -0.035 1.294 1.309; O -0.062 2.074 2.146"}}, {"species": "H2", "name": "hydrogen", "formula": "H2", "smiles": "[H][H]", "spin": "singlet"}, {"species": "IrH(CO)2", "name": "dicarbonylhydridoiridium", "formula": "C2HIrO2", "spin": "singlet", "spins_tried": ["singlet", "triplet"], "starts_relaxed": {"by the learned potential": 22, "by DFT, until clearly higher": 12}, "in_PBE0-D3(BJ)": {"bonds_to_the_centre": [{"ligand": "H", "count": 1, "distances_Å": {"Ir–H": 1.532}, "bond_order": 0.92, "relaxed_force_constant_N_per_m": 354, "ligand's_intrinsic_charge_e": 0.03}, {"ligand": "CO", "count": 2, "distances_Å": {"Ir–C": 1.883}, "bond_order": 0.99, "relaxed_force_constant_N_per_m": 315, "ligand's_intrinsic_charge_e": -0.09}], "angles_degrees": {"C–Ir–C": [151], "C–Ir–H": [86]}, "centre's_charge_e": {"intrinsic": 0.15, "Bader": 0.32}, "dipole_moment_D": 1.38, "highest_filled_level_eV": -6.93, "orbital_gap_eV": 3.9, "zero_point_energy_kJ_per_mol": 64.1, "entropy_at_298_K_J_per_mol_K": 331, "strongest_harmonic_infrared_bands_[cm⁻¹,km/mol]": [[225, 9], [449, 90], [621, 12], [2084, 2052], [2175, 106]], "atoms_Å": "Ir 0.000 0.000 0.000; H 0.226 -1.398 -0.582; C -1.836 -0.409 -0.095; O -2.920 -0.657 -0.347; C 1.637 0.451 -0.815; O 2.534 0.694 -1.476"}}, {"species": "HMe-amd", "name": "N,N'-dimethylacetamidine", "formula": "C4H10N2", "smiles": "CN=C(C)NC", "spin": "singlet"}], "run_times": ["search over shapes, conformers and spins, with the learned potential OrbMol-v2, 4 runs (2 to 20 atoms): 10 to 189 s each on 4 vCPUs (AMD EPYC).", "PBE0-D3(BJ) relaxations and vibrations, in the DFT code (20 atoms): 773 s on 8 vCPUs (AMD EPYC).", "single points in four functionals, with PBE0's charges and bond orders, in the DFT code (20 atoms): 396 s on 8 vCPUs (Intel Xeon).", "PBE0-D3(BJ) relaxations and vibrations, in the DFT code, 3 runs (2 to 16 atoms): 3 to 1,469 s each on 4 vCPUs (AMD EPYC).", "single points in four functionals, with PBE0's charges and bond orders, in the DFT code, 3 runs (2 to 16 atoms): 10 to 126 s each on 4 vCPUs (AMD EPYC).", "PBE0 single points without and with spin–orbit coupling, in the DFT code (20 atoms): 21 s on 8 vCPUs (AMD EPYC).", "CCSD(T) in a triple-zeta basis, and MP2 in a quadruple-zeta one, in the DFT code (20 atoms): 30 s on one H200.", "PBE0 single points without and with spin–orbit coupling, in the DFT code, 3 runs (2 to 16 atoms): 3 to 8 s each on 4 vCPUs (AMD EPYC).", "CCSD(T) in a triple-zeta basis, and MP2 in a quadruple-zeta one, in the DFT code (2 atoms): 3 s on 4 vCPUs (AMD EPYC).", "CCSD(T) in a triple-zeta basis, and MP2 in a quadruple-zeta one, in the DFT code (6 atoms): 34 s on 8 vCPUs (AMD EPYC).", "CCSD(T) in a triple-zeta basis, and MP2 in a quadruple-zeta one, in the DFT code (16 atoms): 42 s on 16 vCPUs (AMD EPYC).", "search for the saddle point, with the learned potential OrbMol-v2 (22 atoms): 904 s on 4 vCPUs (AMD EPYC)."]}